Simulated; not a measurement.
{"formula": "CeU4O10", "space_group": "I4/mmm", "property": "band gap", "method": {"name": "HSE06, without phonons or spin–orbit coupling", "program": "dft"}, "notes": ["HSE06 exaggerates a metal's splitting of the spins, and can make a half-metal of one that really has no such gap, or no moments.", "The calculation keeps the crystal's symmetry, so it could miss a gap that needs orbitals or charges to order, or atoms to pair.", "The remaining notes are on the crystal's structure and ground state.", "The ground state's moments on uranium are the spins alone, without the orbital moments that spin–orbit coupling brings. The real moments on uranium, and their order, may be quite different, or they may vanish.", "r²SCAN+U can choose the wrong magnetic order, or give one to a crystal that really has none."], "caution": "Some of these results are doubtful; see the notes after them.", "structure": {"cell": {"a": 3.868, "c": 27.326}, "sites": [["Ce", "2a", 0, 0, 0], ["U", "4e", 0, 0, 0.1997], ["U", "4e", 0, 0, 0.401], ["O", "4d", 0, 0.5, 0.25], ["O", "8g", 0, 0.5, 0.0522], ["O", "8g", 0, 0.5, 0.151]], "relaxed_in": "r²SCAN+U (U = 1 eV on Ce and 1 eV on uranium)", "starting_structure": "a guess, made by putting other elements into another crystal's structure, and relaxing or resizing it with learned potentials"}, "values": {"band_gap_eV": 0.0, "gap_of_one_spin_eV": 5.41, "sizes_of_the_largest_moments_within_atomic_spheres_μB": {"U": 1.71, "Ce": 0.56}}, "ground_state": {"method": "r²SCAN+U", "program": "dft", "energy_above_hull_meV_per_atom": 18, "band_gap_eV": 0.0, "band_gap_with_spin_orbit_eV": 0.0, "magnetic_order": "ferromagnetic", "kind_of_order_is_decided_in_this_method": false}, "notes_on_the_results": {"notes": ["It is a half-metal in HSE06: the minority spin has a gap of 5.41 eV, with the Fermi level about 3.1 eV above the gap's lower edge.", "HSE06's state is the lower of two that were found with the d or f orbitals filled differently, by 4 meV per atom.", "In r²SCAN+U it is a half-metal too.", "The remaining notes are on the crystal's structure and ground state.", "Another structure of this formula, one built by analogy with a form of CeTh₄O₁₀, in space group C2, which starts out like the crystal and relaxes to a lower minimum, lies 10 meV per atom below the crystal.", "The magnetic order is undecided, since the lowest states are too close to rank with confidence.", "An order of the f orbitals strains the crystal by up to 0.3% and shifts atoms by up to 0.01 Å, which is averaged out in the structure that is given.", "The crystal comes out as a metal with its U, which suits insulators: a U favours moments, and an order of charges or orbitals that would open a gap can be missed."], "on_the_method": {"known_error": "In our tests HSE06 and r²SCAN disagreed on which magnets are half-metals, as on Co₂MnSi and Co₂FeSi, and we have no test of one spin's gap against measurement."}}, "run_times": {"this_property": ["HSE06 single point with band energies, with its SCF unconverged, 5 runs (15 atoms, 108 k-points, bands at 5 k-points, spin-polarised): 2.8 to 9.7 min each on 16 vCPUs, summing to 29 min.", "HSE06 single point with band energies, 2 runs (15 atoms, 108 k-points, bands at 5 k-points, spin-polarised): 1.9 to 2.8 h each on 16 vCPUs (Intel Xeon).", "PBEsol+U single point, with its SCF unconverged (15 atoms, 15 k-points, spin-polarised): 42 s on 4 vCPUs (AMD EPYC).", "PBEsol+U single point, 3 runs (15 atoms, 15 k-points, spin-polarised): 25 s to 2.1 min each on 4 vCPUs (AMD EPYC), summing to 4.0 min.", "PBEsol+U search for the lowest filling of the orbitals (15 atoms, 15 k-points, spin-polarised, light settings): 5.8 min on 4 vCPUs (AMD EPYC).", "Together these used 84 vCPU-hours."]}}